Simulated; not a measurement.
{"formula": "Na2CuCoF6", "space_group": "P2_1/c", "property": "Bader charges", "method": {"name": "r²SCAN+U (U = 2.3 eV on Co), with Bader's analysis of the density", "program": "our DFT code", "known_error": "In our tests on over 100 crystals, our DFT code's and VASP's mean charges of an element differed by 0.01 e in the median, and by about 0.3 e at most, in perchlorates, where our DFT code's match a calculation with all the electrons."}, "notes": ["A Bader charge is not an oxidation state: in a salt it's usually smaller, and in an alloy it also counts how the atoms share the space.", "Our own script averages the atoms' charges, and gives any maximum of the density on a bond between two like atoms of a non-metal or metalloid to those atoms.", "The remaining notes are on the crystal's structure and ground state.", "r²SCAN+U can choose the wrong magnetic order, or give one to a crystal that really has none."], "caution": "The crystal's structure or ground state is in some doubt; see the notes after the results.", "values": {"mean_charges_e": {"Na": 0.91, "Cu": 1.41, "Co": 1.54, "F": -0.79}, "mean_basin_volumes_Å3": {"Na": 8.1, "Cu": 8.7, "Co": 9.1, "F": 13.7}}, "structure": {"cell": {"a": 5.4, "b": 5.691, "c": 9.195, "beta": 124.92}, "sites": [["Na", "4e", 0.2748, 0.0668, 0.7564], ["Cu", "2a", 0, 0, 0], ["Co", "2d", 0.5, 0, 0.5], ["F", "4e", 0.1314, 0.0395, 0.2394], ["F", "4e", 0.2671, 0.6858, 0.0641], ["F", "4e", 0.3499, 0.1952, 0.0469]], "relaxed_in": "r²SCAN+U (U = 2.3 eV on Co)", "starting_structure": "a calculated one from the Alexandria database"}, "ground_state": {"method": "r²SCAN+U", "program": "our DFT code", "energy_above_hull_meV_per_atom": 12, "magnetic_order": "ferrimagnetic"}, "notes_on_the_results": {"notes": ["The remaining notes are on the crystal's structure and ground state.", "The crystal has moments on Cu, which has no U, and in our tests on such compounds the gap in r²SCAN+U was typically a third of HSE06's."]}, "run_times": {"this_property": ["Our DFT code, r²SCAN+U single point with Bader charges (20 atoms, 168 k-points, spin-polarised): 54 s on 16 vCPUs (Intel Xeon)."]}}